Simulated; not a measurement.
{"formula": "SrAgCrSe3", "space_group": "P2_1/m", "property": "Bader charges", "method": {"name": "r²SCAN, with Bader's analysis of the density", "program": "our DFT code", "known_error": "In our tests on over 100 crystals, our DFT code's and VASP's mean charges of an element differed by 0.01 e in the median, and by about 0.3 e at most, in perchlorates, where our DFT code's match a calculation with all the electrons."}, "notes": ["Sites are numbered by element in the order of the structure's list, and are given only where an element's atoms differ by 0.05 e or more.", "A Bader charge is not an oxidation state: in a salt it's usually smaller, and in an alloy it also counts how the atoms share the space.", "Our own script averages the atoms' charges, and gives any maximum of the density on a bond between two like atoms of a non-metal or metalloid to those atoms.", "The remaining notes are on the crystal's structure and ground state.", "r²SCAN can choose the wrong magnetic order, or give one to a crystal that really has none."], "caution": "The crystal's structure or ground state is in some doubt; see the notes after the results.", "structure": {"cell": {"a": 7.674, "b": 3.991, "c": 9.308, "beta": 107.11}, "sites": [["Ag", "2e", 0.089, 0.25, 0.0967], ["Sr", "2e", 0.2301, 0.25, 0.7726], ["Cr", "2e", 0.6736, 0.25, 0.6487], ["Se", "2e", 0.1087, 0.25, 0.3789], ["Se", "2e", 0.5493, 0.25, 0.3678], ["Se", "2e", 0.7037, 0.25, 0.9499]], "relaxed_in": "r²SCAN", "starting_structure": "a calculated one from the Open Quantum Materials Database"}, "values": {"mean_charges_e": {"Ag": 0.17, "Sr": 1.52, "Cr": 1.26, "Se": -0.98}, "charges_of_unlike_sites_e": {"Se1": -1.01, "Se2": -0.98, "Se3": -0.96}, "mean_basin_volumes_Å3": {"Ag": 18.4, "Sr": 19.1, "Cr": 11.4, "Se": 29.1}}, "ground_state": {"method": "r²SCAN", "program": "our DFT code", "energy_above_hull_meV_per_atom": 78, "magnetic_order": "ferromagnetic", "kind_of_order_is_decided_in_this_method": false}, "notes_on_the_results": {"notes": ["The remaining notes are on the crystal's structure and ground state.", "The magnetic order is undecided, since the lowest states are too close to rank with confidence.", "The gap depends on the order: in r²SCAN and on the same k-points, another state, with opposed spins and no net moment, has a gap that is 0.10 eV wider.", "Without a U, the gap in r²SCAN of a compound with moments on an open d shell can be several times too narrow."]}, "run_times": {"this_property": ["Our DFT code, r²SCAN single point with Bader charges (12 atoms, 160 k-points, spin-polarised): 37 s on 16 vCPUs (AMD EPYC)."]}}